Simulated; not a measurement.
{"formula": "CaV2O4", "space_group": "R3m", "property": "band gap", "method": {"name": "HSE06, without phonons or spin–orbit coupling", "program": "dft", "known_error": "In our tests on seven magnetic oxides of Ti or V, HSE06's gap was 0.9 to 2.2 eV wider than the measured one."}, "notes": ["Whether the gap is direct is judged in the zone of the magnetic cell, which is twice as large as the crystal's primitive cell and folds its bands.", "Excitations within a partly filled d shell can absorb light far below this gap.", "The remaining notes are on the crystal's structure and ground state.", "r²SCAN+U can choose the wrong magnetic order, or give one to a crystal that really has none."], "caution": "The crystal's structure or ground state is in some doubt; see the notes after the results.", "values": {"band_gap_eV": 2.63, "gap_type": "indirect", "least_direct_gap_eV": 2.73, "sizes_of_the_largest_moments_within_atomic_spheres_μB": {"V": 1.53}}, "measured": ["Measured on CaV2O4 (Pnma): optical gap 0.07 eV (onset of optical conductivity, optical conductivity from reflectivity).", "Measured on CaV2O4 (calcium ferrite type, Pnma): optical gap 0.07 eV (polycrystal, optical conductivity).", "Measured on CaV2O4 (calcium ferrite type, Pnma): optical gap 0.07 eV (polycrystal, onset of interband conductivity, optical conductivity).", "Measured on CaV2O4 (low-temperature monoclinic distorted CaFe2O4 type, P21/c): ordered moment 1.3 μB (single crystal, for V, 4.2 K, zero-field 51V NMR).", "Measured on CaV2O4 (monoclinic distorted CaFe2O4-type, P21/c): ordered moment 1.01 μB (single crystal, for V, 6 K, single-crystal neutron diffraction).", "Measured on CaV2O4 (antiferromagnetic low-temperature phase, P21/c): ordered moment 1.06 μB (for V, neutron powder diffraction)."], "structure": {"cell": {"a": 6.105, "c": 15.719}, "sites": [["Ca", "3a", 0, 0, 0], ["Ca", "3a", 0, 0, 0.3758], ["V", "3a", 0, 0, 0.6201], ["V", "9b", 0.1695, 0.8305, 0.8327], ["O", "3a", 0, 0, 0.2357], ["O", "3a", 0, 0, 0.7458], ["O", "9b", 0.1481, 0.8519, 0.1016], ["O", "9b", 0.1701, 0.8299, 0.5715]], "relaxed_in": "r²SCAN+U (U = 1 eV on V)", "starting_structure": "a calculated one from the Materials Project"}, "ground_state": {"method": "r²SCAN+U", "program": "dft", "energy_above_hull_meV_per_atom": 136, "band_gap_eV": 1.21, "magnetic_order": "antiferromagnetic"}, "notes_on_the_results": {"notes": ["The remaining notes are on the crystal's structure and ground state.", "The crystal lies 136 meV per atom above another structure of this formula, one from the Materials Project in space group P2_1/c.", "In its magnetic order, a distortion strains the crystal by up to 0.5% and shifts atoms by up to 0.03 Å, which is averaged out in the structure that is given."]}, "run_times": {"this_property": ["HSE06 single point with band energies (28 atoms, 24 k-points, bands at 8 k-points, spin-polarised): 3.2 min on 16 vCPUs (AMD EPYC)."]}}